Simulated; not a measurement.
{"formula": "Ti4CrSi3", "space_group": "I4/mcm", "property": "electric field gradients and quadrupole couplings", "method": {"name": "r²SCAN", "program": "dft", "known_error": "In our tests on 74 crystals, none a known magnet or with a U, 83 quadrupole couplings lay typically 10% from the measured ones, but small ones can be far off, and in four salts with nearly degenerate d orbitals Fe's Mössbauer splittings were mostly 1.6 to 3 times too large."}, "notes": ["The gradients are for atoms at rest. Vzz is the tensor's principal value of largest size. A coupling is the size of eQVzz/h, for the isotope's tabulated quadrupole moment Q (Stone, IAEA, INDC(NDS)-0833, 2021). A site's number counts its element's sites in the structure's order.", "The remaining notes are on the crystal's structure and ground state.", "r²SCAN can give a metal moments that are too large, or that the real one lacks, and can choose the wrong order."], "caution": "Some of these results are doubtful; see the notes after them.", "values": {"sites": {"Ti": {"Vzz_1e21_V_per_m2": -0.44, "asymmetry": 0.26, "Vzz_axis": "at right angles to c", "isotope": "49Ti", "quadrupole_coupling_size_MHz": 2.63, "highest_NQR_line_MHz": 0.561}, "Cr": {"Vzz_1e21_V_per_m2": -2.25, "asymmetry": 0.18, "isotope": "53Cr", "quadrupole_coupling_size_MHz": 8.14, "highest_NQR_line_MHz": 4.09}, "Si1": {"Vzz_1e21_V_per_m2": 3.37, "asymmetry": 0.03}, "Si2": {"Vzz_1e21_V_per_m2": 2.01, "asymmetry": 0.3}}}, "structure": {"cell": {"a": 9.771, "c": 4.873}, "sites": [["Ti", "16k", 0.0811, 0.2197, 0], ["Cr", "4b", 0, 0.5, 0.25], ["Si", "4a", 0, 0, 0.25], ["Si", "8h", 0.1554, 0.6554, 0]], "relaxed_in": "r²SCAN", "starting_structure": "a guess, made by putting other elements into another crystal's structure, and relaxing or resizing it with learned potentials"}, "ground_state": {"method": "r²SCAN", "program": "dft", "energy_above_hull_meV_per_atom": 0, "magnetic_order": "antiferromagnetic"}, "notes_on_the_results": {"notes": ["At Cr, Si1 and Si2, a coarser mesh of k-points may change the gradient by up to a quarter, or by 0.04 × 10²¹ V/m² where it is small.", "The gradients are those of the magnetic state, whose order, uneven filling of the orbitals or slight distortion can give a site a gradient or an asymmetry that the structure's symmetry forbids. Where it makes a site's atoms differ, the largest is given. Vzz runs from −0.44 to −0.37 at Ti and from +1.93 to +2.01 at Si2. An NQR line leaves out the hyperfine field of that order, which would split it."]}, "run_times": {"this_property": ["r²SCAN single point with electric field gradients, 2 runs (32 atoms, spin-polarised): 38 s (108 k-points) and 61 s (288 k-points) on 16 vCPUs (AMD EPYC)."]}}